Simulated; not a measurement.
{"formula": "C9H3N3", "space_group": "C2/c", "property": "effective masses", "method": {"name": "r²SCAN+rVV10 without spin–orbit coupling or phonons, as the bare bands' conductivity masses, averaged over each edge's carriers at 300 K", "program": "The DFT code and BoltzTraP2 26.3.1"}, "notes": ["A carrier's mass is the harmonic mean over directions.", "The distance to the next band is the least at one k-point, among the states within 0.1 eV of the edge.", "Coordinates of k are in the reciprocal axes of the conventional cell.", "The remaining notes are on the crystal's structure and ground state.", "In a crystal of molecules, the gap in r²SCAN+rVV10 was typically 35 to 45% narrower than by G₀W₀ in our tests."], "caution": "Some of these results are doubtful; see the notes after them.", "values": {"electron_mass_mₑ": 2.7, "electron_masses_by_direction_mₑ": {"along b": 1.8, "at 5° from c": 2.2, "at 5° from the normal to the bc plane": 8.2}, "electron_density_of_states_mass_mₑ": 4.2, "effective_density_of_conduction_states_at_300_K_per_cm3": 2.2e+20, "conduction_bottom_at": "zone-boundary point k = (0.5, 0.5, 0)", "distance_to_the_next_conduction_band_eV": 0.06, "hole_mass_mₑ": 5.2, "hole_masses_by_direction_mₑ": {"at 2° from the normal to the bc plane": 2.3, "at 2° from c": 12, "along b": 14}, "hole_density_of_states_mass_mₑ": 11, "effective_density_of_valence_states_at_300_K_per_cm3": 8.7e+20, "valence_top_at": "zone-boundary point k = (0.5, 0.5, 0)", "distance_to_the_next_valence_band_eV": 0.0}, "structure": {"cell": {"a": 14.027, "b": 8.476, "c": 7.296, "beta": 118.19}, "sites": [["C", "4e", 0, 0.0094, 0.25], ["C", "4e", 0, 0.177, 0.25], ["C", "4e", 0, 0.8673, 0.25], ["C", "8f", 0.0792, 0.4074, 0.3992], ["C", "8f", 0.1663, 0.4913, 0.5593], ["C", "8f", 0.2394, 0.4373, 0.1968], ["H", "4e", 0, 0.7401, 0.25], ["H", "8f", 0.1966, 0.1258, 0.6767], ["N", "4e", 0, 0.4924, 0.25], ["N", "8f", 0.0821, 0.2497, 0.4095]], "relaxed_in": "r²SCAN+rVV10", "starting_structure": "a measured one from the Crystallography Open Database"}, "ground_state": {"method": "r²SCAN+rVV10", "program": "dft", "energy_above_hull_meV_per_atom": 699, "magnetic_order": "none"}, "notes_on_the_results": {"notes": ["The remaining notes are on the crystal's structure and ground state.", "Its volume ends 6% smaller than in the measured structure from which it began. The calculation leaves out thermal and zero-point expansion."], "on_the_method": {"known_error": "We have no test on crystals of molecules or on bands as narrow as its holes', whose masses depend strongly on the functional, and whose real carriers often hop as small polarons."}}, "run_times": {"this_property": ["r²SCAN+rVV10 single point with band energies, 6 runs (30 atoms, 30 k-points): from 7 s (bands at 1 k-point) to 32 s (bands at 320 k-points) on 16 vCPUs (Intel Xeon), summing to 2.1 min.", "BoltzTraP2, band interpolation and Boltzmann transport (30 atoms, 14 bands, 558 irreducible k-points): 7 s on 4 vCPUs (AMD EPYC).", "Together these used 34 vCPU-minutes."]}}